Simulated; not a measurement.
{"material": "amorphous SiO₂/largely crystalline HfO₂ with an oxide layer of 50% Dy and 50% Nb", "family": "dipole layers between amorphous silica and largely crystalline hafnia", "design": {"dopant": "Dy", "codopant": "Nb", "share": 50}, "added_cations_1e14_per_cm2": {"Dy": 3.63, "Nb": 3.63}, "method": "Learned potentials made this structure. NEP89 quenched the two films, and PET-MAD relaxed them, and then, with every mass set to 25 u, melted the middle of the stack at 5000 K, held it at 3200 K for 4.5 ps, cooled it to 1400 K in 9 ps and then to 100 K, and relaxed it. r²SCAN in our DFT code at 500 eV (PAW, Γ point, dipole correction) then relaxed it for up to 12 steps, towards 0.12 eV/Å. Atoms tagged 0 stayed where the potentials put them, and those tagged 2 moved as one body. The undoped stacks' and crystalline oxides' values were calculated beforehand in our DFT code, with the same PAW files. A threshold shift is the vacuum step of a blank, which is the same stack with a layer of HfO₂, less this stack's. The learned potential is poor for open 4f shells, so it melted Y in place of Dy, and only the DFT relaxation tells the two apart. There Dy is trivalent, with its 4f electrons held in the core, so their levels are left out of the gap.", "check_against_measurements": "This method missed its check: for six elements, differences between mean shifts were 0.32 V off, where 0.25 was allowed and predicting no change gives 0.44. That supports a large change's direction, and not its size. The other quantities are unchecked. Measured with Dy alone, in other stacks: about −0.25 V from a 1 nm cap, of which an unknown share reached the interface (Van Elshocht et al., Journal of Vacuum Science and Technology B 27, 209, 2009). No measured shift was compared for Nb.", "limits": "There is no silicon channel, gate metal or fixed charge, and the layer was put at the interface by hand. The potentials have no explicit long-range electrostatics. PET-MAD's energies favour large dipoles more than r²SCAN's do, so it probably exaggerates differences between layers. The slab's free faces can set its gap. The melt's height is fixed by an assumed volume for each oxide, which the added thickness mostly repeats.", "note": "This is one small glass. Its step scatters from glass to glass by 0.6 to 1.2 V, depending on the layer, so only the mean of many is a prediction. A state's shares are as our DFT code divides it among the atoms, and another division would give other shares.", "caution": "Some of these results are doubtful; see the notes after them.", "zero_of_the_shifts": "The blank only adds HfO₂ to HfO₂, which should shift nothing, yet its vacuum step lies 0.26 ± 0.05 V from that of the stack with no layer, for an unknown cause. So the zero of these shifts is unsure by about that much, and those from the blank were mostly more negative than the measured ones.", "threshold_shift_of_all_cells_V": {"mean": -0.308, "standard_error": 0.074, "cells": 126, "mean_from_the_stack_with_no_layer": -0.041}, "r2SCAN": {"vacuum_step_hafnia_less_silica_eV": -1.476, "slab_gap_eV": 3.063, "highest_filled_state_shares": {"O": 0.95, "Si": 0.02, "Hf": 0.01, "Dy": 0.01, "Nb": 0.01}, "lowest_empty_state_shares": {"O": 0.33, "Si": 0.01, "Hf": 0.03, "Dy": 0.0, "Nb": 0.63}, "threshold_shift_V": 0.56, "largest_force_left_eV_per_angstrom": 0.073, "dopants": {"Dy": {"effective_coordination_number": 5.19, "oxygen_bond_angstrom": 2.274, "share_of_its_oxygens_on_Si": 0.48, "share_of_its_oxygens_on_Hf": 0.52}, "Nb": {"effective_coordination_number": 4.28, "oxygen_bond_angstrom": 1.91, "share_of_its_oxygens_on_Si": 0.22, "share_of_its_oxygens_on_Hf": 0.61}}, "Si_O_Si_bridges": 43, "oxygens_on_one_Si": 10, "O_O_bonds": 0}, "structure_from_the_learned_potentials": {"cell_angstrom": [10.5, 10.5, 30.0], "elements": "O O O O O O O O O O Si O O Si O Si O Si Si Si O O Si O Si Si O O O O O O O O O Si Si Si Si O O O O Si Si Si Si O O O O O O Si O Si Si Si O Si Si O O O Si O O O O O O O O O Hf O O Hf O O O O Hf Hf O Hf Hf O O O O O O O Hf Hf Hf O O O Hf O O O O Hf O O O O O Hf Hf O O O O Hf O O O Hf Hf O O Hf Hf O O O Hf O Hf O O Hf Hf O Hf O Hf O O O O Dy Dy O O Dy O Nb O Nb O O O O Dy O O O O O O Nb Nb O", "tags": "111111010110011001101100110001111110100000001100101011010100010101000000212212122222111121121111122112211112221212222211212122112222211111212211111111111111111111111111", "positions_angstrom": [[3.077, 4.475, 12.661], [5.884, 4.941, 14.572], [10.143, 10.438, 11.171], [1.736, 0.52, 9.767], [9.753, 4.692, 11.336], [9.167, 2.215, 12.197], [4.453, 9.65, 6.961], [4.401, 7.866, 15.687], [8.537, 1.467, 6.513], [8.637, 7.02, 10.75], [6.486, 4.892, 13.076], [7.376, 3.233, 5.2], [0.946, 4.693, 7.202], [4.017, 4.271, 11.414], [5.726, 0.022, 10.727], [6.876, 3.673, 9.123], [5.668, 2.308, 6.725], [5.796, 9.25, 11.709], [2.081, 2.063, 10.333], [7.638, 4.477, 6.241], [7.514, 4.716, 10.143], [6.96, 2.117, 9.619], [7.037, 1.801, 5.985], [3.736, 7.984, 9.02], [10.388, 1.159, 12.221], [0.195, 10.383, 9.637], [4.227, 7.091, 6.614], [0.634, 2.072, 6.793], [2.06, 8.692, 7.095], [9.258, 7.578, 13.228], [5.572, 4.117, 11.983], [4.047, 5.608, 10.433], [7.338, 8.923, 12.1], [1.193, 2.072, 11.726], [0.042, 3.818, 13.807], [10.15, 5.696, 7.225], [8.026, 7.463, 12.169], [1.544, 3.213, 7.531], [5.978, 0.838, 9.372], [6.539, 0.26, 5.608], [0.088, 8.867, 8.927], [5.784, 6.479, 8.59], [7.687, 3.846, 7.739], [4.573, 2.698, 7.85], [3.858, 10.438, 13.953], [4.722, 6.934, 9.784], [0.469, 8.68, 7.345], [9.09, 5.178, 6.1], [5.269, 7.895, 10.982], [5.279, 3.87, 8.765], [5.1, 9.668, 13.126], [10.352, 9.984, 6.569], [3.47, 2.856, 10.702], [9.087, 8.178, 14.724], [9.738, 0.863, 8.7], [9.432, 3.77, 12.675], [5.798, 6.813, 6.983], [8.928, 5.527, 10.206], [4.536, 1.378, 8.806], [9.944, 0.983, 7.099], [3.575, 8.362, 7.431], [6.882, 6.406, 12.628], [6.461, 5.6, 6.154], [0.226, 0.667, 13.74], [6.073, 9.755, 6.824], [6.938, 0.411, 17.186], [9.519, 5.755, 8.718], [6.605, 8.215, 6.672], [3.15, 3.108, 7.19], [6.627, 10.364, 8.24], [1.504, 2.949, 9.118], [10.481, 7.232, 6.828], [4.63, 1.338, 22.983], [5.701, 8.65, 17.856], [1.128, 8.059, 24.373], [1.126, 9.313, 22.79], [6.975, 2.944, 16.063], [6.377, 5.474, 23.272], [4.777, 0.628, 19.073], [1.13, 6.587, 22.985], [6.376, 4.099, 24.743], [8.124, 9.315, 22.79], [9.878, 5.476, 23.272], [4.63, 2.807, 24.374], [2.181, 6.268, 14.353], [1.3, 2.071, 20.768], [6.562, 9.965, 19.235], [3.453, 2.981, 15.793], [8.127, 6.59, 22.982], [0.834, 5.979, 18.966], [3.173, 7.942, 19.676], [1.131, 4.061, 22.793], [7.992, 4.245, 13.362], [6.335, 5.886, 21.212], [4.073, 7.373, 17.827], [1.294, 6.96, 20.637], [4.597, 7.162, 20.898], [2.88, 1.66, 24.8], [2.877, 4.1, 24.751], [0.162, 8.31, 15.361], [8.04, 2.164, 20.77], [9.873, 1.661, 24.8], [2.88, 6.911, 24.8], [6.139, 8.405, 20.564], [10.022, 3.295, 20.324], [10.012, 10.248, 19.422], [0.552, 8.485, 19.476], [6.377, 9.351, 24.748], [8.128, 1.342, 22.974], [4.628, 6.589, 22.981], [2.89, 5.939, 21.26], [9.875, 0.225, 23.273], [4.496, 1.807, 20.66], [6.376, 6.908, 24.799], [9.878, 6.91, 24.798], [4.634, 9.314, 22.788], [4.625, 4.062, 22.792], [2.877, 0.225, 23.272], [9.883, 6.467, 21.21], [5.009, 3.273, 18.112], [1.127, 1.337, 22.99], [6.199, 4.592, 19.215], [4.629, 8.059, 24.372], [6.539, 0.604, 21.083], [2.878, 9.352, 24.741], [8.128, 2.809, 24.369], [4.9, 4.312, 16.317], [8.29, 0.9, 19.155], [8.128, 4.067, 22.787], [6.382, 1.658, 24.797], [8.127, 8.059, 24.374], [9.876, 4.102, 24.744], [6.38, 0.222, 23.272], [2.849, 0.691, 21.261], [9.511, 1.39, 16.334], [9.649, 4.694, 18.858], [7.958, 7.231, 20.804], [6.185, 3.091, 20.733], [1.128, 2.81, 24.377], [3.678, 5.69, 16.88], [2.879, 5.472, 23.277], [9.873, 9.352, 24.745], [9.856, 0.724, 21.21], [9.612, 6.438, 17.177], [7.838, 3.254, 18.918], [6.34, 9.208, 15.795], [3.669, 1.325, 17.126], [10.018, 9.509, 17.433], [3.289, 1.286, 13.396], [8.079, 5.118, 15.797], [2.105, 7.873, 17.064], [7.978, 2.072, 17.263], [8.402, 8.845, 19.654], [0.283, 7.737, 17.635], [8.596, 9.709, 14.918], [9.361, 3.823, 17.119], [4.539, 0.109, 15.463], [1.671, 0.446, 16.203], [2.159, 3.09, 13.893], [6.527, 5.255, 17.269], [8.06, 5.795, 19.399], [4.88, 6.133, 19.208], [2.954, 2.988, 20.212], [2.69, 9.25, 13.925], [7.877, 7.35, 15.41], [2.598, 7.757, 15.091], [0.018, 0.046, 15.571], [0.991, 1.06, 19.118]]}, "structure_after_r2SCAN": {"cell_angstrom": [10.5, 10.5, 30.0], "elements": "O O O O O O O O O O Si O O Si O Si O Si Si Si O O Si O Si Si O O O O O O O O O Si Si Si Si O O O O Si Si Si Si O O O O O O Si O Si Si Si O Si Si O O O Si O O O O O O O O O Hf O O Hf O O O O Hf Hf O Hf Hf O O O O O O O Hf Hf Hf O O O Hf O O O O Hf O O O O O Hf Hf O O O O Hf O O O Hf Hf O O Hf Hf O O O Hf O Hf O O Hf Hf O Hf O Hf O O O O Dy Dy O O Dy O Nb O Nb O O O O Dy O O O O O O Nb Nb O", "tags": "111111010110011001101100110001111110100000001100101011010100010101000000212212122222111121121111122112211112221212222211212122112222211111212211111111111111111111111111", "positions_angstrom": [[3.089, 4.46, 12.681], [5.804, 4.896, 14.462], [10.1, 10.434, 11.149], [1.727, 0.506, 9.766], [9.748, 4.743, 11.325], [9.097, 2.248, 12.101], [4.453, 9.65, 6.961], [4.097, 7.882, 15.542], [8.537, 1.467, 6.513], [8.564, 7.04, 10.669], [6.428, 4.864, 12.98], [7.376, 3.233, 5.2], [0.946, 4.693, 7.202], [3.982, 4.26, 11.396], [5.709, 0.029, 10.728], [6.876, 3.673, 9.123], [5.668, 2.308, 6.725], [5.767, 9.247, 11.689], [2.062, 2.048, 10.323], [7.638, 4.477, 6.241], [7.513, 4.708, 10.146], [6.96, 2.116, 9.616], [7.037, 1.801, 5.985], [3.736, 7.984, 9.02], [10.307, 1.184, 12.165], [0.186, 10.375, 9.629], [4.227, 7.091, 6.614], [0.634, 2.072, 6.793], [2.06, 8.692, 7.095], [9.17, 7.477, 13.158], [5.548, 4.059, 11.894], [4.015, 5.608, 10.427], [7.304, 8.913, 12.079], [1.122, 2.086, 11.68], [-0.019, 3.803, 13.758], [10.15, 5.696, 7.225], [7.946, 7.434, 12.093], [1.544, 3.213, 7.531], [5.978, 0.838, 9.372], [6.539, 0.26, 5.608], [0.088, 8.867, 8.927], [5.784, 6.479, 8.59], [7.687, 3.846, 7.739], [4.573, 2.698, 7.85], [3.767, 10.456, 13.812], [4.707, 6.924, 9.778], [0.469, 8.68, 7.345], [9.09, 5.178, 6.1], [5.243, 7.895, 10.971], [5.279, 3.87, 8.765], [5.073, 9.642, 13.119], [10.352, 9.984, 6.569], [3.434, 2.852, 10.694], [8.948, 8.131, 14.62], [9.738, 0.863, 8.7], [9.383, 3.787, 12.62], [5.798, 6.813, 6.983], [8.91, 5.542, 10.186], [4.536, 1.378, 8.806], [9.944, 0.983, 7.099], [3.575, 8.362, 7.431], [6.795, 6.376, 12.518], [6.461, 5.6, 6.154], [0.131, 0.719, 13.691], [6.073, 9.755, 6.824], [6.768, 0.294, 17.013], [9.519, 5.755, 8.718], [6.605, 8.215, 6.672], [3.15, 3.108, 7.19], [6.627, 10.364, 8.24], [1.504, 2.949, 9.118], [10.481, 7.232, 6.828], [4.405, 1.209, 22.799], [5.491, 8.54, 17.674], [0.903, 7.93, 24.188], [0.9, 9.184, 22.605], [6.784, 2.836, 15.904], [6.151, 5.346, 23.088], [4.58, 0.518, 18.901], [0.905, 6.459, 22.801], [6.151, 3.971, 24.558], [7.899, 9.186, 22.606], [9.652, 5.348, 23.088], [4.404, 2.679, 24.19], [1.965, 6.422, 14.033], [1.083, 1.947, 20.589], [6.342, 9.836, 19.057], [3.272, 2.863, 15.666], [7.902, 6.462, 22.798], [0.617, 5.906, 18.818], [2.953, 7.819, 19.488], [0.905, 3.933, 22.608], [7.941, 4.255, 13.299], [6.116, 5.756, 21.029], [3.851, 7.249, 17.597], [1.074, 6.878, 20.491], [4.369, 7.036, 20.696], [2.654, 1.531, 24.616], [2.652, 3.972, 24.567], [0.03, 8.254, 15.238], [7.807, 2.043, 20.625], [9.648, 1.533, 24.616], [2.654, 6.783, 24.616], [5.919, 8.28, 20.387], [9.83, 3.183, 20.168], [9.781, 10.152, 19.234], [0.337, 8.411, 19.36], [6.152, 9.223, 24.564], [7.903, 1.214, 22.79], [4.402, 6.461, 22.797], [2.666, 5.826, 21.081], [9.65, 0.096, 23.089], [4.286, 1.68, 20.494], [6.151, 6.78, 24.615], [9.652, 6.782, 24.614], [4.408, 9.186, 22.603], [4.399, 3.934, 22.607], [2.652, 0.097, 23.088], [9.66, 6.337, 21.037], [4.841, 3.164, 17.962], [0.901, 1.209, 22.805], [5.996, 4.497, 19.052], [4.404, 7.93, 24.188], [6.309, 0.474, 20.923], [2.653, 9.224, 24.557], [7.902, 2.68, 24.184], [4.764, 4.165, 16.141], [8.048, 0.801, 19.002], [7.902, 3.938, 22.602], [6.157, 1.53, 24.613], [7.901, 7.931, 24.189], [9.651, 3.974, 24.56], [6.155, 0.094, 23.088], [2.632, 0.563, 21.082], [9.359, 1.322, 16.298], [9.446, 4.594, 18.722], [7.734, 7.123, 20.627], [5.967, 2.967, 20.575], [0.902, 2.682, 24.193], [3.554, 5.557, 16.656], [2.653, 5.344, 23.093], [9.647, 9.224, 24.561], [9.642, 0.602, 21.037], [9.441, 6.337, 16.981], [7.65, 3.167, 18.793], [6.091, 9.146, 15.628], [3.399, 1.221, 17.027], [9.8, 9.393, 17.286], [3.302, 1.312, 13.184], [7.921, 5.084, 15.675], [1.883, 7.708, 16.911], [7.76, 1.988, 17.139], [8.186, 8.734, 19.489], [0.098, 7.622, 17.511], [8.516, 9.684, 14.748], [9.151, 3.74, 16.987], [4.337, 0.1, 15.361], [1.519, 0.22, 16.114], [2.072, 3.031, 13.787], [6.357, 5.142, 17.122], [7.859, 5.716, 19.218], [4.679, 6.033, 19.008], [2.741, 2.844, 20.013], [2.569, 9.323, 13.682], [7.704, 7.354, 15.3], [2.292, 7.864, 14.867], [-0.175, -0.001, 15.474], [0.775, 0.953, 18.932]]}, "notes_on_the_results": {"known_limit": "Where our DFT code holds a lanthanide's 4f shell in the core, it uses pslibrary's PAW files with an added f projector. That projector was set by agreement with VASP, so a repeat in VASP isn't wholly independent. "}, "run_times": ["melt and quench of 2 cells with the learned potential PET-MAD, 64 runs (168 atoms): 1,987 to 5,715 s each on 4 vCPUs (AMD EPYC, Intel Xeon).", "r²SCAN relaxation in our DFT code, 127 runs (168 atoms): 121 to 622 s each on 16 vCPUs (AMD EPYC, Intel Xeon).", "HSE06 single point in our DFT code, 4 runs (168 atoms): 424 to 1,151 s each on 16 vCPUs (AMD EPYC, Intel Xeon)."]}